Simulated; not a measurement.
{"formula": "C3H9Br3P2", "space_group": "P2_1/c", "property": "electric field gradients and quadrupole couplings", "method": {"name": "r²SCAN+rVV10", "program": "dft", "known_error": "In our tests on 74 crystals, 83 quadrupole couplings of various elements lay typically 10% from the measured ones, and within 25% four times in five, though small ones can be far off."}, "notes": ["The gradients are for atoms at rest. Vzz is the tensor's principal value of largest size. A coupling is the size of eQVzz/h, for the isotope's tabulated quadrupole moment Q (Stone, IAEA, INDC(NDS)-0833, 2021). A site's number counts its element's sites in the structure's order.", "Our tests had no ²H. Where water or a CH₃, NH₃ or NH₄ group turns, a measured coupling is an average, and can be far smaller.", "The remaining notes are on the crystal's structure and ground state.", "In a crystal of molecules, the gap in r²SCAN+rVV10 was typically 35 to 45% narrower than by G₀W₀ in our tests."], "values": {"sites": {"C1": {"Vzz_1e21_V_per_m2": 1.36, "asymmetry": 0.04}, "C2": {"Vzz_1e21_V_per_m2": 1.56, "asymmetry": 0.22}, "C3": {"Vzz_1e21_V_per_m2": 1.39, "asymmetry": 0.17}, "H1": {"Vzz_1e21_V_per_m2": 2.68, "asymmetry": 0.02, "isotope": "2H", "quadrupole_coupling_size_MHz": 0.185, "highest_NQR_line_MHz": 0.14}, "H2": {"Vzz_1e21_V_per_m2": 2.74, "asymmetry": 0.02, "isotope": "2H", "quadrupole_coupling_size_MHz": 0.189, "highest_NQR_line_MHz": 0.143}, "H3": {"Vzz_1e21_V_per_m2": 2.8, "asymmetry": 0.01, "isotope": "2H", "quadrupole_coupling_size_MHz": 0.193, "highest_NQR_line_MHz": 0.145}, "H4": {"Vzz_1e21_V_per_m2": 2.8, "asymmetry": 0.04, "isotope": "2H", "quadrupole_coupling_size_MHz": 0.194, "highest_NQR_line_MHz": 0.147}, "H5": {"Vzz_1e21_V_per_m2": 2.7, "asymmetry": 0.02, "isotope": "2H", "quadrupole_coupling_size_MHz": 0.187, "highest_NQR_line_MHz": 0.141}, "H6": {"Vzz_1e21_V_per_m2": 2.79, "asymmetry": 0.01, "isotope": "2H", "quadrupole_coupling_size_MHz": 0.193, "highest_NQR_line_MHz": 0.145}, "H7": {"Vzz_1e21_V_per_m2": 2.86, "asymmetry": 0.02, "isotope": "2H", "quadrupole_coupling_size_MHz": 0.198, "highest_NQR_line_MHz": 0.15}, "H8": {"Vzz_1e21_V_per_m2": 2.77, "asymmetry": 0.01, "isotope": "2H", "quadrupole_coupling_size_MHz": 0.191, "highest_NQR_line_MHz": 0.144}, "H9": {"Vzz_1e21_V_per_m2": 2.72, "asymmetry": 0.01, "isotope": "2H", "quadrupole_coupling_size_MHz": 0.188, "highest_NQR_line_MHz": 0.142}, "P1": {"Vzz_1e21_V_per_m2": 2.21, "asymmetry": 0.14}, "P2": {"Vzz_1e21_V_per_m2": -9.63, "asymmetry": 0.14}, "Br1": {"Vzz_1e21_V_per_m2": 59.3, "asymmetry": 0.03, "Vzz_axis": "towards a neighbouring P", "isotope": "79Br", "quadrupole_coupling_size_MHz": 443, "highest_NQR_line_MHz": 221}, "Br2": {"Vzz_1e21_V_per_m2": 42.7, "asymmetry": 0.12, "Vzz_axis": "towards a neighbouring P", "isotope": "79Br", "quadrupole_coupling_size_MHz": 319, "highest_NQR_line_MHz": 160}, "Br3": {"Vzz_1e21_V_per_m2": 22.2, "asymmetry": 0.47, "Vzz_axis": "towards a neighbouring P", "isotope": "79Br", "quadrupole_coupling_size_MHz": 166, "highest_NQR_line_MHz": 85.8}}}, "structure": {"cell": {"a": 7.092, "b": 16.81, "c": 8.988, "beta": 120.83}, "sites": [["C", "4e", 0.1208, 0.0976, 0.4578], ["C", "4e", 0.2956, 0.0879, 0.8303], ["C", "4e", 0.3267, 0.233, 0.6778], ["H", "4e", 0.0331, 0.6153, 0.0508], ["H", "4e", 0.1344, 0.1098, 0.8], ["H", "4e", 0.1247, 0.0335, 0.441], ["H", "4e", 0.1373, 0.128, 0.358], ["H", "4e", 0.1699, 0.2456, 0.669], ["H", "4e", 0.2979, 0.0232, 0.8304], ["H", "4e", 0.3297, 0.2385, 0.0703], ["H", "4e", 0.4198, 0.1097, 0.9577], ["H", "4e", 0.4627, 0.2444, 0.2996], ["P", "4e", 0.3436, 0.1269, 0.6666], ["P", "4e", 0.3288, 0.5845, 0.7964], ["Br", "4e", 0.1512, 0.5945, 0.5009], ["Br", "4e", 0.2257, 0.7179, 0.8382], ["Br", "4e", 0.4904, 0.0621, 0.3084]], "relaxed_in": "r²SCAN+rVV10", "starting_structure": "a calculated one from the Materials Project"}, "ground_state": {"method": "r²SCAN+rVV10", "program": "dft", "energy_above_hull_meV_per_atom": 8, "magnetic_order": "none"}, "notes_on_the_results": {"notes": ["By Löwdin's projections, Br1's p orbital along the axis of Vzz holds 1.37 electrons, and the two across it 1.93 each on average; Br2's p orbital along the axis of Vzz holds 1.50 electrons, and the two across it 1.94 each on average; Br3's p orbital along the axis of Vzz holds 1.67 electrons, and the two across it 1.90 each on average. These counts move charge from anions to cations, so they compare only between sites with like neighbours, and to about 0.03 electron. In our tests such counts followed large changes of a gradient, but not always those of about 10%."]}, "run_times": {"this_property": ["r²SCAN+rVV10 single point with electric field gradients (68 atoms, 48 k-points): 22 s on 16 vCPUs (AMD EPYC).", "r²SCAN+rVV10 single point (68 atoms, 48 k-points): 39 s on 16 vCPUs (AMD EPYC).", "Together these used 16 vCPU-minutes."]}}